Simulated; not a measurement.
{"formula": "SrY5Ag6", "space_group": "Cmmm", "property": "optical response and colour of a metal", "method": {"name": "r²SCAN", "program": "dft", "known_error": "In our tests on 21 metals, its reflectance near 633 nm missed the measured one by 4 percentage points in the median, but by 19 to 28 in copper, TiN and AuAl₂, and in an earlier test by 38 in VN."}, "notes": ["The spectrum is that of independent particles, without local fields or spin–orbit coupling. The free electrons' damping isn't calculated, but taken as 0.1 eV. The transitions between bands are smeared by 0.1 eV, and their lifetimes, which would smooth peaks and dips, are left out.", "A reflectance is a flat surface's at normal incidence, and the colour is that of its mirror reflection in daylight. They and ε are means over polarisations. The film is free-standing and has that mean ε, and the sunlight is AM1.5G. The sphere is far smaller than the wavelength, and a value for a range is a mean over photon energy.", "r²SCAN puts the filled d bands of Ag too high, so any transitions from them begin too low, in a true metal by some tenths of an eV.", "The lowest plasmon is taken as the first energy at which ε₁ rises through zero with an ε₂ under 2, or under 5 if that zero is sharp. The strongest peak of energy loss can lie far higher. Over 8 eV ε₁ often grazes zero, so the plasmon can be many eV wide, and another zero could have counted. Its energy hasn't been tested against measurement."], "values": {"unscreened_plasma_energy_of_free_electrons_eV": 4.29, "least_unscreened_plasma_energy_over_polarisations_eV": 4.11, "polarisation_of_plasmon_and_onset": "none, as they are those of the mean ε", "lowest_plasmon_eV": 11.15, "interband_onset_eV": null, "reflectance_percent": {"450 nm": 37, "550 nm": 34, "633 nm": 52, "650 nm": 56}, "permittivity_at_633_nm": {"ε1": -3.6, "ε2": 5.0}, "interband_ε2": {"0.5 eV": 69, "0.75 eV": 47, "1 eV": 21, "1.25 eV": 10, "1.5 eV": 6.1, "2 eV": 4.8, "3 eV": 5.8, "5 eV": 5.1}, "plasmonic_quality_−ε1/ε2_at_633_nm": 0.73, "colour_CIELAB": {"L*": 68, "a*": 11, "b*": 3, "C*": 12}, "sunlight_absorbed_by_an_opaque_piece_percent": 38, "daylight_through_a_10_nm_film_percent": 56, "width_of_hyperbolic_range_eV": 0.0, "absorption_of_a_small_sphere_in_water_um2_per_um3": {"400 to 700 nm": 35, "700 to 1350 nm": 7.1}, "mean_interband_ε2_from_800_to_2500_nm": 27}, "structure": {"cell": {"a": 5.162, "b": 15.535, "c": 7.353}, "sites": [["Sr", "2a", 0, 0, 0], ["Y", "2d", 0, 0, 0.5], ["Y", "4i", 0, 0.3321, 0], ["Y", "4j", 0, 0.3348, 0.5], ["Ag", "4l", 0, 0.5, 0.2697], ["Ag", "8n", 0, 0.1737, 0.259]], "relaxed_in": "r²SCAN", "starting_structure": "a guess, made by putting other elements into a known structure and scaling its cell"}, "ground_state": {"method": "r²SCAN", "program": "dft", "energy_above_hull_meV_per_atom": 29, "magnetic_order": "none"}, "notes_on_the_results": {"notes": ["The free electrons' plasma energy is 4.29 eV (4.5 along a, 4.1 along b and 4.3 along c). The mean ε₁ first rises through zero at 2.29 eV, but with an ε₂ of 6.0 that is too damped to count as a plasmon. The lowest zero that is sharp, or has little loss, is the plasmon at 11.15 eV.", "Up to 8 eV, the mean ε₂ of the transitions between bands has local peaks of 7.0 at 2.6 eV, 7.7 at 4.4 eV and 6.5 at 5.9 eV. It is already over 1 at 0.3 eV, the lowest energy that is looked at, so no onset is given. A clear window, in which it stays under 1 just above the plasmon, is looked for only where the plasmon lies under 5 eV.", "At 633 nm, depending on the polarisation, it reflects 51% along a, 54% along b and 52% along c, a contrast of 4 points by the unrounded values.", "Between 0.5 and 5 eV, a small sphere of it in water absorbs with its most prominent peak at 2.00 eV, where its cross-section for each volume is 42 μm² per μm³ and ε is −3.4 + 4.8i for the polarisation that absorbs most. By 5 eV that cross-section has risen further, to 82. The sphere's plasmon needs ε₁ near −3.5 and a small ε₂.", "From 2.42 eV to 2.73 eV, ε₁ is negative for one polarisation and positive for another, and that is the widest of several such stretches. But to count as hyperbolic it has to be larger in size than ε₂ in both, and no such range is 0.05 eV wide. Within that stretch it comes nearest at 2.52 eV, where ε is −0.26 + 7.2i along a, 0.23 + 7.0i along b and 0.25 + 7.2i along c."]}, "run_times": {"this_property": ["r²SCAN single point with independent-particle optics (12 atoms, 192 k-points, 96-point k-mesh for the optics, 203 bands, k·p interpolation between the k-points): 2.8 min on 4 vCPUs (AMD EPYC)."]}}